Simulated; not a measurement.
{"subject": "Diffusion of one Cu adatom on Cu(111) with Ag in a quarter of its top layer", "series": ["Adatoms on Cu(111) with Ag in a quarter of its top layer, in which the adatom changes", "Cu adatoms on Cu(111), with a solute in a quarter of its top layer, in which the solute changes"], "substrate": "The cell has Ag₄Cu₆₀ and one adatom, in 10.07 × 10.07 Å at 60°, and is 21.7 Å high. It was cut from the fcc crystal (a = 3.561 Å in r²SCAN+rVV10), with close-packed rows along x, and its lowest 32 atoms are held. The added element's arrangement is a chosen model, p(2×2), and wasn't compared with others, such as mixed, clustered or misfitted ones. The clean slab was relaxed in each semilocal method, also from one random shake, which found nothing lower by over 0.02 eV. No other reconstruction was tried, whatever the real face does.", "method": {"r²SCAN+rVV10": "Plane-wave PAW in the DFT code, with a cutoff of 450 eV (the middle of a smooth one), 3 × 3 k-points centred on Γ, Gaussian smearing of 0.15 eV extrapolated to zero, and a dipole correction. Sites and saddles were run without spin, unless a test of each found a lower magnetic state. Each site and saddle is converged to 0.03 eV/Å on DFT's own forces, and each saddle's DFT curvature along its path is negative or nearly zero, unless a doubt says otherwise. Forces had an SCF tolerance of 1e-6 eV an atom, which is looser than the default. Each energy had the default, and the program's search for lower electronic states.", "PBEsol": "Converged in the same way at its own lattice constant (+0.1%), with a cutoff of 420 eV. Its points began at r²SCAN+rVV10's, and it had no search of its own for other sites or paths.", "RPBE": "Converged in the same way at its own lattice constant (+3.2%), with a cutoff of 420 eV. Its points began at r²SCAN+rVV10's, and it had no search of its own for other sites or paths.", "search": "The learned potential PET-MAD-S v1.6.0, corrected to this case's 21 r²SCAN+rVV10 points, proposed the structures. From 10 unlike places it found 2 sites and traced 1 path between sites, and 5 exchanges with one surface atom, of which DFT followed the lowest if it came within about 0.6 eV of the hops. Every energy here is DFT's, but which sites a saddle joins, and the stability of each point in other directions, rest on that corrected potential.", "left_out": "The energies have no zero-point or thermal part, and no spin–orbit coupling. The cell is neutral, and the surface has no defects but those named."}, "known_errors": ["No measurement on a strained, capped, alloyed or partly covered metal was compared. Against 87 measured barriers on flat faces, mostly of metals, r²SCAN+rVV10's median error is 26% (0.08 eV), more often too high than too low, which misses our mark of 20%. Between cases that share an adatom or a substrate and differ by over 0.1 eV, it has the right order in 169 of 186 pairs, with a mean error of 47% of the mean difference. The measurements have errors too, and those of different laboratories sometimes differ severalfold. On the 67 that all three have, the median errors are 25% in r²SCAN+rVV10, 26% in PBEsol and 19% in RPBE.", "Against 26 measured adsorption energies of metal atoms, nearly all on metals, r²SCAN+rVV10's median error is 26% (0.53 eV; always guessing the measured median gives 15%), and it binds too strongly in 21. That misses our mark of 10%.", "A harder search from other starts, begun on another potential, was made for 24 random cases of this sort. It changed none of 31 barriers by over 0.03 eV, and 2 more had a value in only one of the searches. Rearranged structures are only met by chance, and it met one over 0.1 eV below the usual search's lowest in 1 of those cases. In one its lowest site was 1.6 eV (20%) higher.", "In 15 random cases on flat metals, two more layers with a finer k-mesh and more vacuum changed barriers by a mean of 0.01 eV (2% of their mean size) and at most 0.03 eV, and adsorption energies by a mean of 0.04 eV (1% or less of their mean size) and at most 0.14 eV. In 1 case the larger cell gave no barrier. In one more the two cells' lowest sites were unlike structures, 2.8 eV apart.", "In 11 random cases on flat metals, a wider cell changed barriers by a mean of 0.01 eV (3% of their mean size) and at most 0.07 eV, and adsorption energies by a mean of 0.04 eV (1% of their mean size) and at most 0.11 eV. In one more the two cells' lowest sites were unlike structures, 1.1 eV apart."], "meanings": "An adsorption energy is from the clean slab and the free atom, and is negative where the atom binds. A barrier for hopping is the highest saddle on the lowest route that was found from the adatom's lowest site to a copy of it, less that site's energy. A structure counts as rearranged, and not as a site, if an atom of the slab has left its place, or if the adatom lies over 2 Å below where it would touch the slab from above (by covalent radii). In an exchange the adatom takes a surface atom's place, and that atom becomes the adatom. Its barrier also counts from the lowest site.", "energies_eV": {"barrier for hopping, in the easiest direction": {"r²SCAN+rVV10": 0.48, "PBEsol": 0.455, "RPBE": 0.396}, "barrier for exchange with a surface atom": {"r²SCAN+rVV10": 1.045, "PBEsol": 1.084, "RPBE": 0.875}, "adsorption energy": {"r²SCAN+rVV10": -3.348, "PBEsol": -3.244, "RPBE": -2.44}}, "agreement_between_methods": ["The barrier for hopping spans 0.084 eV among these 3 methods, or 19% of their mean size.", "The adsorption energy spans 0.908 eV among these 3 methods, or 30% of their mean size.", "Of the easiest hop and exchange, the easiest hop is lower in r²SCAN+rVV10, PBEsol and RPBE.", "They agree on the sign of each energy that more than one of them gives."], "rates_per_second": {"about": "At 25, 100, 250 and 400 °C, for crossing one copy of that saddle from the site that its barrier counts from, by transition-state theory with no tunnelling or recrossing. Every method takes r²SCAN+rVV10's prefactors, which treat the adatom alone, on a held slab, as a quantum harmonic oscillator. The prefactors haven't been checked against measurements, and an error of 0.1 eV in a barrier changes a rate 49-fold at 25 °C and 5.6-fold at 400 °C.", "hopping, in the easiest direction": {"prefactor": "3.6e12, 3.6e12, 3.6e12, 3.5e12 (from vibrations of 2.7, 2.7 and 5.7 THz at the site, and 1.9 and 6.1 THz across the saddle)", "r²SCAN+rVV10": "2.7e4, 1.2e6, 8.4e7, 9.0e8", "PBEsol": "7.3e4, 2.5e6, 1.5e8, 1.4e9", "RPBE": "7.2e5, 1.6e7, 5.4e8, 3.8e9", "fastest_over_slowest": "26, 14, 6.4, 4.3"}, "exchange with a surface atom": {"prefactor": "3.6e12, 3.6e12, 3.6e12, 3.5e12 (assumed to be that for hopping in the easiest direction, so these rates may be tenfold off or more)", "r²SCAN+rVV10": "7.7e-6, 2.7e-2, 3.0e2, 5.3e4", "PBEsol": "1.7e-6, 8.1e-3, 1.3e2, 2.7e4", "RPBE": "5.8e-3, 5.4e0, 1.3e4, 1.0e6", "fastest_over_slowest": "3.4e3, 6.6e2, 1.0e2, 37"}}, "routes_in_r²SCAN+rVV10": {"barrier for hopping, in the easiest direction": "Routes of this height span the whole plane. On the corrected potential one of them has 2 moves, of 2.9 and 2.9 Å, and advances by (2.5, 4.4) Å.", "barrier for exchange with a surface atom": "On the corrected potential the Cu atom that is pushed out ends 2.9 Å from where the adatom was."}, "sites_and_saddles_in_r²SCAN+rVV10": {"lowest site": {"place": "an fcc hollow (above no atom of the second layer)", "nearest_neighbours_A": "3 Cu at 2.36", "height_over_the_clean_slab's_outermost_atom_A": 1.39, "most_displaced_atom_of_the_slab": "Ag, by 0.11 Å", "adatom's_Bader_charge_e": 0.04, "adatom's_Hirshfeld_moment_muB": 0.0, "change_in_the_work_function_eV": -0.36, "atoms_around_the_adatom_A": "Cu 0.00 0.00 0.00; Cu 1.29 -0.74 -1.83; Cu 0.00 1.49 -1.83; Cu -1.29 -0.74 -1.83; Ag 2.50 1.44 -1.28; Ag 0.00 -2.89 -1.28; Ag -2.50 1.45 -1.28; Cu 0.00 -1.46 -3.82; Cu 1.27 0.73 -3.82; Cu -1.27 0.73 -3.82"}, "saddle of the hop": {"energy_over_the_lowest_site_eV": 0.48, "place": "0.3 Å from the site atop an atom", "nearest_neighbours_A": "1 Cu at 2.21, 1 Ag at 2.62", "height_over_the_clean_slab's_outermost_atom_A": 1.56, "most_displaced_atom_of_the_slab": "Cu, by 0.22 Å", "adatom's_Bader_charge_e": 0.09, "adatom's_Hirshfeld_moment_muB": 0.0, "change_in_the_work_function_eV": -0.4, "adatom's_rough_share_of_the_motion_along_the_path": 0.96, "atoms_around_the_adatom_A": "Cu 0.00 0.00 0.00; Cu -0.18 -0.30 -2.18; Ag 1.11 1.91 -1.42; Cu -1.39 1.88 -1.91; Cu 2.32 -0.27 -1.91; Ag -1.39 -2.42 -1.34; Cu 1.09 -2.45 -1.94; Cu -2.66 -0.29 -1.94"}, "saddle of the exchange": {"energy_over_the_lowest_site_eV": 1.045, "nearest_neighbours_A": "1 Cu at 2.30, 2 Cu at 2.34, 1 Ag at 2.74, 1 Ag at 2.75", "height_over_the_clean_slab's_outermost_atom_A": 1.1, "most_displaced_atom_of_the_slab": "Cu, by 1.98 Å, with its neighbours 1 Cu at 2.30, 2 Cu at 2.34, 2 Ag at 2.82 Å", "adatom's_Bader_charge_e": 0.03, "adatom's_Hirshfeld_moment_muB": 0.0, "change_in_the_work_function_eV": -0.25, "adatom's_rough_share_of_the_motion_along_the_path": 0.52, "atoms_around_the_adatom_A": "Cu 0.00 0.00 0.00; Cu -1.99 -1.15 0.07; Cu 1.65 -0.52 -1.57; Cu 0.38 1.70 -1.57; Ag 0.20 -2.54 -1.03; Ag -2.10 1.44 -1.03; Ag 2.87 1.66 -1.04; Cu 0.29 -1.27 -3.50; Cu -0.95 0.89 -3.50; Cu -2.27 -2.79 -1.57; Cu -3.55 -0.57 -1.57; Cu 1.58 0.91 -3.54; Cu 2.78 -2.74 -1.49; Cu -0.98 3.78 -1.49"}, "other site 1": {"energy_over_the_lowest_site_eV": 0.018, "place": "an hcp hollow (above an atom of the second layer)", "nearest_neighbours_A": "3 Cu at 2.36", "height_over_the_clean_slab's_outermost_atom_A": 1.39, "most_displaced_atom_of_the_slab": "Ag, by 0.12 Å", "adatom's_Bader_charge_e": 0.04, "adatom's_Hirshfeld_moment_muB": 0.0, "change_in_the_work_function_eV": -0.37, "atoms_around_the_adatom_A": "Cu 0.00 0.00 0.00; Cu -1.29 0.74 -1.83; Cu 1.29 0.74 -1.83; Cu 0.00 -1.49 -1.83; Ag -2.50 -1.45 -1.27; Ag 0.00 2.89 -1.28; Ag 2.50 -1.45 -1.28; Cu 0.00 0.00 -3.85"}}, "clean_surface": {"work_function_eV": {"r²SCAN+rVV10": 4.86, "PBEsol": 4.89, "RPBE": 4.55}, "top_layer's_d_band_centre_from_the_Fermi_level_eV": {"r²SCAN+rVV10": {"Ag": -4.68, "Cu": -2.69}}}, "free_atom": {"moment_muB": {"r²SCAN+rVV10": 1.0, "PBEsol": 1.0, "RPBE": 1.0}}, "run_times": ["r²SCAN+rVV10 relaxation of a bulk metal in the DFT code (1 atoms): 8 s on 8 vCPUs (AMD EPYC).", "r²SCAN+rVV10 relaxation of a clean slab (64 atoms): 363 s on 16 vCPUs (AMD EPYC).", "search for sites and paths on the learned potential PET-MAD-S v1.6.0 (65 atoms): 247 s on 8 vCPUs (Intel Xeon).", "r²SCAN+rVV10 single points that steer the search in the DFT code, 4 runs (65 atoms): 120 to 171 s each on 16 vCPUs (AMD EPYC).", "search for sites and paths on the learned potential PET-MAD-S v1.6.0, corrected to the DFT points so far, 2 runs (65 atoms): 288 to 509 s each on 8 vCPUs (AMD EPYC).", "r²SCAN+rVV10 points that settle a minimum, and its search for lower states, in the DFT code, 2 runs (65 atoms): 364 to 365 s each on 16 vCPUs (AMD EPYC).", "r²SCAN+rVV10 points that settle a saddle, and its search for lower states, in the DFT code, 2 runs (65 atoms): 406 to 491 s each on 16 vCPUs (AMD EPYC).", "r²SCAN+rVV10 single point of a clean slab, with the search for lower states, in the DFT code (64 atoms): 351 s on 16 vCPUs (AMD EPYC).", "r²SCAN+rVV10 states of a free atom in the DFT code (1 atoms): 31 s on 8 vCPUs (AMD EPYC).", "r²SCAN+rVV10 single points for the adatom's vibrations in the DFT code, 2 runs (65 atoms): 312 to 317 s each on 16 vCPUs (AMD EPYC).", "PBEsol relaxation of a bulk metal in the DFT code (1 atoms): 7 s on 8 vCPUs (AMD EPYC).", "PBEsol relaxation of a clean slab, 2 runs (64 atoms): 40 to 291 s each on 16 vCPUs (AMD EPYC).", "PBEsol single point of a clean slab, with the search for lower states, in the DFT code (64 atoms): 227 s on 16 vCPUs (AMD EPYC).", "PBEsol states of a free atom in the DFT code (1 atoms): 11 s on 8 vCPUs (AMD EPYC).", "PBEsol points that settle a minimum, and its search for lower states, in the DFT code, 2 runs (65 atoms): 231 to 432 s each on 16 vCPUs (Intel Xeon).", "PBEsol points that settle a saddle, and its search for lower states, in the DFT code, 2 runs (65 atoms): 261 to 297 s each on 16 vCPUs (AMD EPYC).", "RPBE relaxation of a bulk metal in the DFT code (1 atoms): 6 s on 8 vCPUs (AMD EPYC).", "RPBE relaxation of a clean slab, 2 runs (64 atoms): 32 to 287 s each on 16 vCPUs (AMD EPYC).", "RPBE single point of a clean slab, with the search for lower states, in the DFT code (64 atoms): 272 s on 16 vCPUs (AMD EPYC).", "RPBE states of a free atom in the DFT code (1 atoms): 11 s on 8 vCPUs (AMD EPYC).", "RPBE points that settle a minimum, and its search for lower states, in the DFT code, 2 runs (65 atoms): 193 to 219 s each on 16 vCPUs (AMD EPYC).", "RPBE points that settle a saddle, and its search for lower states, in the DFT code, 2 runs (65 atoms): 261 to 264 s each on 16 vCPUs (AMD EPYC)."]}